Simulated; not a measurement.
{"formula": "Li2CaGeO4", "space_group": "I-42m", "property": "phonon spectrum", "method": {"name": "harmonic phonons by finite displacements in r²SCAN", "program": "The DFT code for the forces and phonopy 4.13 for the interpolation, with our own scripts for the force constants and sums", "known_error": "In our tests of r²SCAN on insulators without moments, the highest optical frequency at Γ, without any longitudinal shift, was typically 1.3% from the measured one (91 crystals) and the entropy at 298 K 1.2% (62), with nine in ten within about 6 and 4%, but one soft polar mode was 30% too low."}, "notes": ["The force constants are from frozen waves at 10 distinct wavevectors, on a superlattice that is at least 13 Å across.", "The LO–TO splitting is from Born charges and ε∞ found by perturbation theory with r²SCAN.", "The optical frequencies at Γ are without the shift of the longitudinal modes.", "The sums over the modes are given whether or not the crystal survives to each temperature, and leave out anharmonicity and thermal expansion.", "An instability between the calculated wavevectors could be missed, as could a weak one to a uniform strain.", "The Debye temperature is that of a Debye spectrum with the same mean frequency, and can lie far from the usual one, which rests on the sound waves.", "The dispersion's lines are in the reciprocal axes of the conventional cell, and run from Γ up to the wave that doubles the primitive cell. A point with * is interpolated, which is least sure for the lowest branches, and can make a real mode imaginary. At ζ = 0 the longitudinal modes have their shift for that direction.", "Wavevectors q are in the reciprocal axes of the conventional cell.", "The remaining notes are on the crystal's structure and ground state.", "The gap in r²SCAN is typically 20 to 30% too narrow, by our tests."], "values": {"has_imaginary_modes": false, "highest_frequency_cm-1": 819, "optical_frequencies_at_gamma_cm-1": [185, 240, 240, 281, 281, 317, 363, 363, 369, 369, 373, 393, 415, 480, 480, 499, 499, 710, 720, 720, 732], "highest_longitudinal_frequency_at_gamma_cm-1": 819, "frequencies_at_zone_boundary_cm-1": {"q = (0, 0, 1)": [106, 106, 119, 166, 181, 181, 212, 257, 257, 318, 340, 340, 384, 420, 469, 496, 496, 519, 544, 544, 729, 729, 739, 766], "q = (1/2, 0, 1/2)": [124, 126, 163, 167, 187, 189, 224, 261, 322, 327, 367, 373, 384, 385, 422, 430, 492, 495, 540, 548, 713, 721, 764, 769], "q = (1/2, 1/2, 0)": [131, 134, 141, 152, 162, 217, 252, 252, 278, 318, 331, 344, 380, 402, 478, 483, 489, 503, 506, 532, 723, 725, 738, 775]}, "dispersion_cm-1": {"(ζ, 0, 0)": {"ζ = 0": [0, 0, 0, 185, 240, 265, 281, 292, 317, 363, 369, 369, 373, 383, 393, 415, 480, 480, 499, 586, 710, 720, 732, 819], "ζ = 1/4*": [54, 57, 121, 173, 230, 230, 273, 278, 325, 328, 365, 372, 373, 388, 395, 433, 492, 492, 496, 580, 710, 723, 734, 811], "ζ = 1/2": [94, 115, 146, 165, 203, 205, 248, 252, 293, 334, 355, 367, 382, 389, 411, 460, 498, 507, 507, 566, 715, 730, 737, 793], "ζ = 3/4*": [100, 135, 136, 153, 177, 180, 220, 256, 275, 331, 344, 347, 391, 410, 436, 488, 500, 513, 530, 554, 724, 734, 737, 774], "ζ = 1": [106, 106, 119, 166, 181, 181, 212, 257, 257, 318, 340, 340, 384, 420, 469, 496, 496, 519, 544, 544, 729, 729, 739, 766]}, "(ζ, ζ, 0)": {"ζ = 0": [0, 0, 0, 185, 240, 265, 281, 292, 317, 363, 369, 369, 373, 383, 393, 415, 480, 480, 499, 586, 710, 720, 732, 819], "ζ = 1/8*": [47, 55, 79, 180, 232, 252, 268, 289, 320, 340, 360, 371, 375, 394, 396, 426, 486, 487, 498, 581, 710, 721, 733, 815], "ζ = 1/4": [90, 106, 142, 174, 200, 209, 256, 289, 305, 322, 349, 355, 380, 398, 419, 451, 495, 499, 500, 565, 713, 722, 735, 802], "ζ = 3/8*": [122, 145, 151, 158, 160, 204, 251, 270, 281, 320, 339, 345, 381, 401, 452, 472, 493, 505, 508, 543, 719, 724, 737, 785], "ζ = 1/2": [131, 134, 141, 152, 162, 217, 252, 252, 278, 318, 331, 344, 380, 402, 478, 483, 489, 503, 506, 532, 723, 725, 738, 775]}, "(0, 0, ζ)": {"ζ = 0": [0, 0, 0, 240, 240, 242, 281, 281, 317, 363, 363, 369, 369, 393, 415, 480, 480, 499, 499, 511, 720, 720, 732, 778], "ζ = 1/4*": [50, 50, 62, 225, 229, 229, 277, 277, 316, 331, 360, 360, 382, 408, 423, 485, 485, 504, 504, 510, 721, 721, 734, 776], "ζ = 1/2": [93, 93, 113, 189, 202, 202, 270, 270, 278, 314, 352, 352, 399, 405, 448, 491, 491, 510, 521, 521, 724, 724, 737, 771], "ζ = 3/4*": [112, 112, 134, 160, 180, 180, 232, 262, 262, 316, 344, 344, 388, 418, 464, 495, 495, 515, 538, 538, 727, 727, 739, 767], "ζ = 1": [106, 106, 119, 166, 181, 181, 212, 257, 257, 318, 340, 340, 384, 420, 469, 496, 496, 519, 544, 544, 729, 729, 739, 766]}}, "density_of_states": {"bin_width_cm-1": 50, "percent_of_modes": [0, 2, 9, 12, 5, 8, 8, 13, 6, 8, 10, 2, 0, 0, 12, 5, 0]}, "mean_frequency_cm-1": 394, "mean_frequency_by_element_cm-1": {"Li": 443, "Ca": 205, "Ge": 300, "O": 441}, "debye_temperature_of_the_mean_frequency_K": 756, "widest_gap_cm-1": 124, "branch_groups": [{"branches": 20, "range_cm-1": [0, 586], "kinetic_energy_percent": {"O": 43, "Li": 30, "Ca": 15, "Ge": 12}}, {"branches": 4, "range_cm-1": [710, 819], "kinetic_energy_percent": {"O": 85, "Ge": 13}}], "zero_point_energy_meV_per_atom": 73.3, "vibrational_free_energy_meV_per_atom": {"50 K": 73, "100 K": 72, "200 K": 65, "298 K": 52, "600 K": -25, "1000 K": -182}, "vibrational_entropy_J_per_K_mol_atoms": {"50 K": 0.7, "100 K": 3.3, "200 K": 10.2, "298 K": 16.7, "600 K": 31.3, "1000 K": 43.3}, "isochoric_heat_capacity_J_per_K_mol_atoms": {"50 K": 1.9, "100 K": 6.3, "200 K": 13.9, "298 K": 18.3, "600 K": 22.8, "1000 K": 24.1}, "isochoric_specific_heat_at_298_K_J_per_g_K": 0.766, "mean_on_site_force_constant_N_per_m": {"Li": 85, "Ca": 121, "Ge": 599, "O": 226}, "rms_displacement_along_one_axis_at_298_K_Å": {"Li": 0.102, "Ca": 0.089, "Ge": 0.066, "O": 0.087}, "rms_displacement_along_one_axis_at_0_K_Å": {"Li": 0.078, "Ca": 0.05, "Ge": 0.035, "O": 0.057}, "rms_displacement_by_axis_at_298_K_Å": {"Li": {"c": 0.114, "perpendicular to c": 0.095}, "Ca": {"c": 0.106, "perpendicular to c": 0.08}, "Ge": {"c": 0.073, "perpendicular to c": 0.062}, "O": {"c": 0.099, "perpendicular to c": 0.08}}}, "structure": {"cell": {"a": 5.124, "c": 6.583}, "sites": [["Li", "4d", 0, 0.5, 0.25], ["Ca", "2a", 0, 0, 0], ["Ge", "2b", 0, 0, 0.5], ["O", "8i", 0.2019, 0.2019, 0.3508]], "relaxed_in": "r²SCAN", "starting_structure": "a measured one from the Crystallography Open Database"}, "ground_state": {"method": "r²SCAN", "program": "dft", "energy_above_hull_meV_per_atom": 0, "magnetic_order": "none"}, "notes_on_the_results": {"notes": ["The zone's boundary is listed only where a wave doubles the cell. The softest mode there has 53% of its kinetic energy on O and 40% on Ca. Ca moves furthest."]}, "run_times": {"this_property": ["r²SCAN single point, 35 runs: from 8 s (8 atoms, 128 k-points) to 20 s (16 atoms, 64 k-points) on 4 vCPUs (AMD EPYC), summing to 9.0 min.", "r²SCAN single point, 43 runs (32 atoms, 32 k-points): 9 to 16 s each on 16 vCPUs (AMD EPYC), summing to 8.3 min.", "r²SCAN DFPT permittivity and Born charges with their ground state (8 atoms, 5×5×5 k-mesh, further k-points of its own for the field's response): 6 s on 4 vCPUs (AMD EPYC 9R45).", "phonopy, phonon spectrum and thermal properties from given force constants (8 atoms): 5 s on 4 vCPUs (AMD EPYC).", "phonopy, phonon density of states from given force constants (8 atoms): 3 s on 4 vCPUs (AMD EPYC).", "phonopy, phonon dispersion from given force constants (8 atoms): 2 s on 4 vCPUs (AMD EPYC).", "Together these used 2.8 vCPU-hours."]}}